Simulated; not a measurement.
{"formula": "La10OSe14", "space_group": "I4_1/acd", "property": "a calculation that gave no result", "of": "the band gap in LAK, TASK, mTASK or HLE17, semilocal stand-ins for a hybrid", "method": {"name": "a meta-GGA made for gaps, starting from the crystal as relaxed in r²SCAN+rVV10", "program": "VASP 6.6.1", "settings": {"functional": "HLE17"}, "in_general": "Each meta-GGA is self-consistent on the ground state's structure and magnetic order, without spin–orbit coupling. Against measured gaps, our mean signed errors for s–p semiconductors and for insulators over 4.5 eV were: TASK +0.1 and −0.5 eV, mTASK +0.4 and +0.5, LAK −0.2 and −2.4, HLE17 −0.3 and −1.7, and r²SCAN −0.6 and −2.5. All were low for oxides with empty d shells, and TASK averaged −0.7 in oxides and fluorides. VASP gives the levels, and our own scripts find the band edges. Any check in GPAW calls Libxc through a wrapper of our own for LAK and HLE17, and makes some of its PAW files afresh."}, "notes": ["Its times may leave out other runs that it had begun."], "structure": {"origin_choice": 2, "cell": {"a": 15.925, "c": 21.052}, "sites": [["La", "16f", 0.1336, 0.3836, 0.125], ["La", "32g", 0.0049, 0.3795, 0.31], ["La", "32g", 0.1298, 0.0273, 0.0472], ["O", "8a", 0, 0.25, 0.375], ["Se", "16e", 0.3545, 0, 0.25], ["Se", "32g", 0.0223, 0.1186, 0.5013], ["Se", "32g", 0.0387, 0.0713, 0.1719], ["Se", "32g", 0.1575, 0.071, 0.9073]], "relaxed_in": "r²SCAN+rVV10", "starting_structure": "a measured one from the Crystallography Open Database"}, "notes_on_the_results": {"notes": ["It was stopped before it finished."]}, "run_times": {"this_calculation": ["VASP, HLE17 ground state and band-edge search, unfinished (100 atoms, 4 k-points): 20 h on 60 vCPUs (AMD EPYC)."]}}